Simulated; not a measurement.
{"formula": "Y5Sb3", "space_group": "Pnma", "property": "orbital make-up of the electronic states", "method": {"name": "r²SCAN+rVV10, with Löwdin's projections of the states", "program": "our DFT code", "known_error": "In our tests on 61 crystals, our DFT code and VASP agreed within 0.05 eV on a centre and 1 point on a share nine times in ten, but another choice of orbitals often changes a share by 10 to 60% of itself, and typically moves a centre by 0.1 eV, or by 0.3 for an early metal's d and 0.7 for a metal's p."}, "notes": ["Our DFT code projects the states on free atoms' orbitals, made orthogonal by Löwdin's method, and our own script averages over energy, so counts and shares are approximate.", "A shell's centre is the mean energy of the middle 80% of its filled states, over all its element's atoms, and its marks are the means around their 10% and 90% points. Its count includes its share of the bonds, so a formally empty shell has one too.", "Energies are from the Fermi level, and states are counted down to −17 eV. A shell may have gaps between its marks, so its centre is a mean and needn't be a level. Weight in a distant band can pull a mark far out, and the centre too.", "Densities of states are of both spins, and are converged to about 5%, except beside narrow peaks and in dips. Those at the Fermi level are averaged over about 0.1 eV, so beside a steep edge they take in its tail.", "The rest of the states lies in shells that aren't named, such as most elements' outer s, or in no orbital, as between the atoms. Most metals' empty p shells aren't projected on, so their neighbours' counts and shares take in part of that weight.", "The d shell of Y is wide enough to take in part of the neighbours' states, so its weight in the filled states and at the Fermi level can be too high.", "These states are calculated without spin–orbit coupling, which would split Sb 5p."], "caution": "The crystal's structure or ground state is in some doubt; see the notes after the results.", "values": {"filled_shells": {"Y 4d": {"electrons_per_atom": 2.2, "centre_eV": -1.89, "lower_mark_eV": null, "upper_mark_eV": -0.2}, "Sb 5s": {"electrons_per_atom": 1.5, "centre_eV": -9.86, "lower_mark_eV": -10.3, "upper_mark_eV": -8.9}, "Sb 5p": {"electrons_per_atom": 3.8, "centre_eV": -3.11, "lower_mark_eV": -4.4, "upper_mark_eV": -2.1}}, "states_at_the_fermi_level_per_eV_per_atom": 0.67, "mean_states_per_eV_per_atom_in_ranges_from_the_fermi_level": {"−1.5 to 0 eV": 0.5, "−0.3 to 0 eV": 0.87, "0 to 0.3 eV": 0.65, "0 to 1.5 eV": 0.71}, "shares_at_the_fermi_level_percent": {"Y 4d": 87, "Sb 5p": 5, "the rest": 8}, "states_at_the_fermi_level_per_eV_per_atom_of_its_element": {"Y 4d": 0.94, "Sb 5s": 0.006, "Sb 5p": 0.081}}, "structure": {"cell": {"a": 11.915, "b": 9.253, "c": 8.119}, "sites": [["Y", "4c", 0.0039, 0.25, 0.0265], ["Y", "4c", 0.2262, 0.25, 0.3286], ["Y", "4c", 0.2921, 0.25, 0.8443], ["Y", "8d", 0.0679, 0.0569, 0.6903], ["Sb", "4c", 0.4768, 0.25, 0.093], ["Sb", "8d", 0.1738, 0.5083, 0.0632]], "relaxed_in": "r²SCAN+rVV10", "starting_structure": "a calculated one from the Materials Cloud three-dimensional crystals database, as copied in the data set Massive Atomic Diversity"}, "ground_state": {"method": "r²SCAN+rVV10", "program": "our DFT code", "energy_above_hull_meV_per_atom": 11, "magnetic_order": "ferromagnetic", "kind_of_order_is_decided_in_this_method": false}, "notes_on_the_results": {"notes": ["Part of Y 4d lies far down, among the s bands, which pull its lower mark down to −6.3 eV, so that isn't given as a value.", "Within 1.5 eV of the Fermi level the density of states, per eV and atom and averaged over about 0.1 eV, is highest (1.04) at −0.30 eV. Unaveraged, it is under 0.002, as in a gap or a very light band, from about −1.57 to −1.12 eV.", "The remaining notes are on the crystal's structure and ground state.", "The crystal lies 11 meV per atom above another structure of this formula, one from the Materials Project in space group P6_3/mcm.", "The magnetic order is undecided, since the lowest states are too close to rank with confidence. DFT often gives a metal weak moments that the real one lacks, so this one's may not be real."]}, "run_times": {"this_property": ["Our DFT code, r²SCAN+rVV10 single point with density of states (32 atoms, 60 k-points, 336-point k-mesh for the density of states, spin-polarised): 4.5 min on 16 vCPUs (AMD EPYC)."]}}